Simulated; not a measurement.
{"molecule": "Sc(OEt)3", "what": "The cross section and rate for the ionisation of triethoxoscandium by electrons, with its polarisability, in the gas", "formula": "C6H15O3Sc", "ligands": {"OEt": "ethoxo"}, "about": "Each species is calculated as one molecule in vacuum, in its lowest form found. Molecules are chosen to fill series, and some have never been made.", "series": ["The ions of M(OEt)3, in the gas", "The ions of Sc(OEt)2X, in the gas", "The ions of ScX3, in the gas", "The ions of ScH₃₋ₙ(OEt)ₙ, in the gas", "The ions of ScCl₃₋ₙ(OEt)ₙ, in the gas", "The ions of Sc(NH2)₃₋ₙ(OEt)ₙ, in the gas", "The ions of Sc(OH)₃₋ₙ(OEt)ₙ, in the gas"], "method": {"structure": "The lowest form found of the neutral, a singlet, from starts that the learned potential OrbMol-v2 proposed. It was relaxed in ωB97X-D3(BJ), in PySCF.", "cross_section": "The binary-encounter-Bethe (BEB) model of Kim and Rudd (Phys. Rev. A 50, 3954), a formula with no fitted constant, on the binding and kinetic energies of Hartree–Fock orbitals from PySCF 2.15.1. Those are in def2-TZVP. The level with the largest share (94%) of the orbital that ωB97X-D3(BJ)'s ion lacks is moved to ωB97M-V's vertical ionisation energy, as is any that lies above that, and the others keep Hartree–Fock's energies, which are often too deep. The rates depend strongly on those levels, so they're rougher than the peak. It's the total over all the ions that a collision gives, but leaves out excitation followed by autoionisation. Orbitals of like energies are listed together. Atoms beyond Ne have that basis uncontracted, and SBKJC core potentials, after Huo and Kim (Chem. Phys. Lett. 319, 576). Ionisation from those cores is left out.", "on_G₀W₀'s_levels": "The same sum, on ωB97X-D3(BJ)'s orbitals in that basis, with their binding energies from PySCF's G₀W₀ (density-fitted, by analytic continuation), and with no level moved. Each estimates a band of the photoelectron spectrum, without spin–orbit coupling, though beyond about 20 eV a real band often breaks up into satellites. Levels that DFT puts deeper than 40 eV only keep DFT's energies, and are marked so. A level's make-up is Löwdin's, in the free atoms' orbitals.", "dipole_and_polarisability": "ωB97M-V without its VV10 term, in PySCF, with all electrons in x2c-TZVPPall and diffuse functions. The polarisability is the electronic part alone, from the dipole in small static fields."}, "checks_against_measurements": ["On 1 measured peak cross section of a transition metal's compound, BEB on Hartree–Fock's levels is off by 0.30 Å² (2.0%), but that is too few to judge. BEB on G₀W₀'s levels is off by 9.7%.", "The rates, and the cross sections away from the peak, aren't checked.", "On 23 measured first photoelectron bands of transition metals' compounds (mostly closed shells), G₀W₀ is off by a mean of 0.25 eV (2.6%) and at most 0.7 eV, which passes the limit of 5% that was set beforehand. Their deeper levels aren't checked.", "On 16 measured polarisabilities (of hydrides, halides, three metallocenes and OsO4), ωB97M-V is off by a mean of 0.31 Å³ (3.6%), which passes the limit of 6% that was set beforehand, as do its trends. It had no case like this one, so this counts as unchecked."], "vertical_ionisation_energy_eV": {"ωB97M-V": 9.32, "PBE0-D3(BJ)": 8.69, "r²SCAN-D4": 8.26, "B2GP-PLYP-D3(BJ)": 9.45}, "Hartree–Fock_orbitals_[binding_eV,kinetic_eV,electrons]": [[11.0, 54.4, 2, "moved to the ionisation energy"], [11.3, 48.3, 6], [11.6, 50.6, 4], [13.9, 33.5, 10], [14.2, 31.4, 2], [15.3, 44.3, 4], [15.5, 43.1, 2], [16.7, 42.4, 4], [17.0, 29.0, 6], [17.0, 41.5, 2], [22.2, 40.3, 6], [26.8, 40.3, 6], [34.9, 70.3, 6], [44.1, 56.4, 6], [71.5, 32.5, 2], [305.7, 436.0, 12], [558.0, 794.4, 6]], "BEB_cross_section_Å²": {"10 eV": 0.073, "12 eV": 0.51, "15 eV": 2.3, "20 eV": 7.17, "30 eV": 14.8, "50 eV": 21.7, "70 eV": 23.7, "100 eV": 23.6, "200 eV": 19.3, "500 eV": 11.6, "1000 eV": 7.13}, "its_peak": {"eV": 82, "Å²": 23.9}, "BEB_rate_coefficient_for_Maxwellian_electrons_m³_per_s": {"kT = 2 eV": {"value": 3.8e-16, "with_the_methods'_highest_and_lowest_ionisation_energies": [3.7e-16, 5.1e-16]}, "kT = 3 eV": {"value": 3.5e-15, "with_the_methods'_highest_and_lowest_ionisation_energies": [3.4e-15, 4e-15]}, "kT = 5 eV": {"value": 2.5e-14, "with_the_methods'_highest_and_lowest_ionisation_energies": [2.5e-14, 2.7e-14]}, "kT = 10 eV": {"value": 1.5e-13, "with_the_methods'_highest_and_lowest_ionisation_energies": [1.5e-13, 1.5e-13]}}, "on_G₀W₀'s_levels": {"G₀W₀_levels_[binding_eV,kinetic_eV,electrons,make-up]": [[9.5, 58.8, 2, "75% O 2p"], [9.9, 52.7, 2, "70% O 2p"], [10.2, 52.8, 8, "60% O 2p"], [13.1, 33.7, 10, "47% C 2p, 35% H 1s"], [13.4, 32.6, 2, "49% C 2p, 36% H 1s"], [14.0, 43.5, 6, "54% C 2p, 31% O 2p"], [15.2, 43.2, 4, "40% C 2p, 34% O 2p"], [15.5, 42.7, 2, "37% C 2p, 37% O 2p"], [15.8, 28.1, 6, "58% C 2p, 25% H 1s"], [19.8, 42.0, 4, "31% H 1s, 30% C 2s"], [20.0, 41.1, 2, "31% C 2s, 30% H 1s"], [23.5, 41.9, 6, "49% C 2s, 27% H 1s"], [29.5, 69.8, 6, "60% O 2s"], [38.4, 55.8, 6, "96% Sc 3p"], [61.2, 32.1, 2, "97% Sc 3s", "DFT's"], [279.8, 435.5, 12, "99% C 1s", "DFT's"], [521.8, 793.8, 6, "100% O 1s", "DFT's"]], "BEB_cross_section_Å²": {"10 eV": 0.0492, "12 eV": 1.12, "15 eV": 3.67, "20 eV": 9.56, "30 eV": 18.2, "50 eV": 25.5, "70 eV": 27.3, "100 eV": 27.0, "200 eV": 21.8, "500 eV": 13.0, "1000 eV": 7.95}, "its_peak": {"eV": 78, "Å²": 27.5}, "BEB_rate_coefficient_for_Maxwellian_electrons_m³_per_s": {"kT = 2 eV": 6.2e-16, "kT = 3 eV": 5.2e-15, "kT = 5 eV": 3.4e-14, "kT = 10 eV": 1.8e-13}, "agreement": "Its first level, at 9.55 eV, is 2% above ωB97M-V's vertical ionisation energy. Its peak is 15% above that on Hartree–Fock's levels, and its rate at kT = 3 eV is 49% above theirs."}, "in_ωB97M-V": {"dipole_moment_D": 0.39, "mean_polarisability_Å³": 18.8}, "atoms_in_ωB97X-D3(BJ)_Å": "Sc 0.000 0.000 0.000; C 1.209 -1.546 3.556; C -0.168 -1.503 2.906; O -0.132 -0.866 1.663; H 1.168 -2.047 4.537; H 1.598 -0.526 3.702; H 1.919 -2.096 2.917; H -0.557 -2.533 2.788; H -0.875 -0.972 3.572; C 1.848 2.755 -2.091; C 1.560 2.793 -0.595; O 0.908 1.634 -0.165; H 2.355 3.676 -2.422; H 2.494 1.897 -2.337; H 0.910 2.650 -2.661; H 0.937 3.676 -0.357; H 2.507 2.916 -0.034; C -0.704 -0.236 -3.902; C -1.143 -1.203 -2.809; O -0.716 -0.784 -1.546; H 0.394 -0.146 -3.919; H -1.125 0.767 -3.721; H -1.041 -0.579 -4.894; H -0.740 -2.212 -3.020; H -2.246 -1.297 -2.814", "run_times": ["ωB97X-D3(BJ) relaxations of a neutral species, with its vibrations, and its single points in four functionals and with spin–orbit coupling, and its ions at that structure, its Hartree–Fock orbitals and its dipole in small fields, in PySCF (25 atoms): 1,329 s on 16 vCPUs (Intel Xeon).", "ωB97X-D3(BJ) single points of a neutral and its cation, with the neutral's Hartree–Fock orbitals and G0W0 levels, in PySCF (25 atoms): 191 s on 16 vCPUs (Intel Xeon)."]}